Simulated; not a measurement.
{"formula": "BaNi2Si", "space_group": "Pmmn", "property": "surface energy and work function", "of": {"face": "(0 1 0)", "termination": "Ni, with BaSi at 1.21 Å beneath it as cut"}, "method": {"name": "r²SCAN on a slab", "program": "dft", "known_error": "In our r²SCAN tests, work functions were 0.2 eV too low on average and up to 0.7 (37 faces of 16 crystals), and five elements' mean surface energies within 21% of measurement; compounds' are untested."}, "notes": ["Those differ slightly, which adds to the error of any difference between the runs, and can by itself fail a check.", "The slab has no spin, so any moment that Ni would take up at the face is left out.", "The surface stress is rough: in our test on one face of a metal, it went from 0.8 to 1.9 N/m with the mesh and the thickness.", "The cut breaks 16.5 Ba–Ni (3.35 Å), 8.2 Ba–Si (3.70 Å), 8.2 Ni–Ni (2.46 Å) and 8.2 Ni–Si (2.34 Å) bonds per nm², for the two new faces together.", "The slab is bare and stoichiometric. A learned potential (PET-OMat) chose its cut and starting positions, from which r²SCAN relaxed it. A reconstruction may have been missed, and no other thickness was tried."], "values": {"surface_energy_J_per_m2": 1.27, "work_function_eV": 3.2, "tensile_surface_stress_averaged_over_directions_N_per_m": 1.0, "outer_atoms_move_out_from_slab_middle_A": {"Ni": -0.24}}, "structure": {"origin_choice": 2, "cell": {"a": 4.028, "b": 6.523, "c": 6.021}, "sites": [["Ba", "2a", 0.25, 0.25, 0.1199], ["Ni", "4e", 0.25, 0.0653, 0.5939], ["Si", "2b", 0.25, 0.75, 0.4097]], "relaxed_in": "r²SCAN", "starting_structure": "a calculated one from the Open Quantum Materials Database", "slab": {"atoms": 16, "thickness_A": 13.0, "surface_cell": {"a": 4.03, "b": 6.02, "gamma": 90.0}}}, "ground_state": {"method": "r²SCAN", "program": "dft", "energy_above_hull_meV_per_atom": 0, "magnetic_order": "none"}, "run_times": {"this_property": ["The learned potential PET-OMat, first guess at the structure, which DFT may not use (8 atoms): 9 s on 4 vCPUs (AMD EPYC).", "The learned potential PET-OMat, screening and relaxations of candidate slabs, 3 runs (at most 112 atoms): from 37 s (1 face) to 2.4 min (13 faces) on 16 vCPUs (AMD EPYC), summing to 3.7 min.", "r²SCAN relaxation in a fixed cell, 3 runs (cell with vacuum): from 20 s (16 atoms, 54 k-points, 5 steps) to 30 s (24 atoms, 54 k-points, 4 steps) on 16 vCPUs (AMD EPYC), summing to 78 s.", "r²SCAN single point (24 atoms, 126 k-points, cell with vacuum): 63 s on 16 vCPUs (AMD EPYC).", "r²SCAN single point, 5 runs: from 12 s (8 atoms, 1,386 k-points) to 36 s (24 atoms, 98 k-points, cell with vacuum) on 16 vCPUs (AMD EPYC), summing to 1.7 min.", "Together these used 2.1 vCPU-hours.", "These runs were for 3 cuts of its faces together."]}}